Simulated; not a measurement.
{"material": "amorphous SiO₂/largely crystalline HfO₂ with an oxide layer of 50% Ge and 50% Sr", "family": "dipole layers between amorphous silica and largely crystalline hafnia", "design": {"dopant": "Ge", "codopant": "Sr", "share": 50}, "added_cations_1e14_per_cm2": {"Ge": 3.63, "Sr": 3.63}, "method": "Learned potentials made this structure. NEP89 quenched the two films, and PET-MAD relaxed them, and then, with every mass set to 25 u, melted the middle of the stack at 5000 K, held it at 3200 K for 4.5 ps, cooled it to 1400 K in 9 ps and then to 100 K, and relaxed it. r²SCAN at 500 eV (PAW, Γ point, dipole correction) then relaxed it for up to 12 steps, towards 0.12 eV/Å. Atoms tagged 0 stayed where the potentials put them, and those tagged 2 moved as one body. The undoped stacks' and crystalline oxides' values were calculated beforehand in the DFT code, with the same PAW files. A threshold shift is the vacuum step of a blank, which is the same stack with a layer of HfO₂, less this stack's.", "check_against_measurements": "This method missed its check: for six elements, differences between mean shifts were 0.32 V off, where 0.25 was allowed and predicting no change gives 0.44. That supports a large change's direction, and not its size. The other quantities are unchecked. No measured shift was compared for Ge. Measured with Sr alone, in other stacks: the most negative of five caps of unknown dose (Kirsch et al., Applied Physics Letters, 2008), whose shifts were 0.25 to 0.6 V in size (Sivasubramani et al., VLSI Symposium 2007).", "limits": "There is no silicon channel, gate metal or fixed charge, and the layer was put at the interface by hand. The potentials have no explicit long-range electrostatics. PET-MAD's energies favour large dipoles more than r²SCAN's do, so it probably exaggerates differences between layers. The slab's free faces can set its gap. The melt's height is fixed by an assumed volume for each oxide, which the added thickness mostly repeats.", "note": "This is one small glass. Its step scatters from glass to glass by 0.6 to 1.2 V, depending on the layer, so only the mean of many is a prediction. A state's shares are as the DFT code divides it among the atoms, and another division would give other shares.", "zero_of_the_shifts": "The blank only adds HfO₂ to HfO₂, which should shift nothing, yet its vacuum step lies 0.26 ± 0.05 V from that of the stack with no layer, for an unknown cause. So the zero of these shifts is unsure by about that much, and those from the blank were mostly more negative than the measured ones.", "threshold_shift_of_all_cells_V": {"mean": -0.64, "standard_error": 0.074, "cells": 128, "mean_from_the_stack_with_no_layer": -0.375}, "r2SCAN": {"vacuum_step_hafnia_less_silica_eV": 0.988, "slab_gap_eV": 2.526, "highest_filled_state_shares": {"O": 0.95, "Si": 0.0, "Hf": 0.05, "Sr": 0.0, "Ge": 0.0}, "lowest_empty_state_shares": {"O": 0.58, "Si": 0.35, "Hf": 0.03, "Sr": 0.01, "Ge": 0.04}, "threshold_shift_V": -2.665, "largest_force_left_eV_per_angstrom": 0.65, "dopants": {"Ge": {"effective_coordination_number": 3.95, "oxygen_bond_angstrom": 1.75, "share_of_its_oxygens_on_Si": 0.38, "share_of_its_oxygens_on_Hf": 0.56}, "Sr": {"effective_coordination_number": 5.89, "oxygen_bond_angstrom": 2.564, "share_of_its_oxygens_on_Si": 0.21, "share_of_its_oxygens_on_Hf": 0.79}}, "Si_O_Si_bridges": 43, "oxygens_on_one_Si": 9, "O_O_bonds": 0}, "structure_from_the_learned_potentials": {"cell_angstrom": [10.5, 10.5, 29.0], "elements": "O O O O Si O O Si Si Si O O Si O O O O Si Si O O O O O Si Si O Si O O O O O Si Si Si O Si Si Si Si O O O O O O Si O O O O O O O O O O Si Si Si O O Si O O Si O O O Si O O O Hf O O Hf O O O Hf O O Hf O Hf Hf O O O O Hf Hf Hf O O O Hf Hf O O O O O O O Hf Hf Hf Hf O O Hf Hf O O O O Hf O O Hf Hf O Hf O Hf O O O Hf O O O O O O Hf O O O O O Sr O Sr O O O Ge Ge O O Ge O Ge O O Sr O O O Sr", "tags": "01001011111001110110111010011010100000000111001001101010000100000110111021211212122221222112111221122222221111111222111112112112121212122222121111111111111111111111", "positions_angstrom": [[6.782, 2.084, 7.357], [7.146, 3.79, 11.366], [2.41, 1.189, 8.154], [6.141, 0.869, 5.117], [8.766, 3.613, 11.607], [6.708, 7.78, 6.385], [6.751, 7.818, 9.856], [9.001, 0.707, 11.807], [9.933, 5.12, 9.583], [5.063, 10.475, 10.839], [5.937, 6.534, 11.988], [4.824, 8.987, 5.238], [7.979, 6.825, 6.803], [2.237, 3.122, 12.197], [4.668, 6.174, 9.765], [9.034, 4.873, 12.571], [10.348, 5.186, 8.039], [2.436, 0.34, 9.51], [8.242, 7.331, 9.666], [9.706, 1.882, 7.759], [1.224, 0.551, 10.562], [5.267, 0.592, 12.294], [8.446, 5.743, 9.856], [5.014, 4.557, 7.554], [6.384, 0.643, 13.494], [10.426, 5.354, 6.423], [1.465, 5.712, 5.971], [1.134, 10.018, 11.821], [2.334, 9.303, 9.031], [2.702, 5.34, 8.249], [9.723, 3.672, 10.274], [10.083, 3.88, 5.867], [9.155, 2.228, 12.326], [9.359, 0.531, 8.594], [7.016, 2.098, 5.744], [4.957, 0.007, 5.845], [5.346, 5.989, 5.295], [6.513, 0.741, 8.214], [1.21, 9.049, 7.877], [5.143, 7.518, 5.905], [9.977, 2.309, 6.213], [9.241, 8.026, 10.746], [1.24, 8.485, 11.29], [10.432, 7.076, 12.962], [9.336, 6.486, 5.928], [7.905, 10.429, 8.232], [3.714, 0.726, 10.364], [2.366, 6.455, 7.122], [0.948, 1.643, 5.878], [4.793, 8.827, 10.887], [6.119, 0.66, 9.795], [7.331, 5.355, 6.993], [0.47, 6.032, 10.487], [8.602, 1.874, 5.404], [3.815, 3.649, 9.896], [1.222, 7.476, 7.667], [6.362, 3.542, 5.344], [3.753, 7.246, 6.768], [2.174, 0.802, 6.558], [5.444, 7.333, 10.642], [5.979, 4.816, 6.274], [10.334, 9.829, 8.152], [5.356, 10.391, 7.443], [4.13, 4.898, 8.87], [1.809, 9.721, 6.53], [8.001, 6.922, 17.568], [3.546, 3.476, 11.455], [3.577, 0.885, 5.737], [9.15, 0.748, 10.2], [6.73, 2.01, 14.167], [0.117, 7.352, 11.364], [8.545, 7.534, 8.123], [7.647, 5.613, 22.056], [6.666, 9.373, 17.677], [2.396, 6.732, 22.353], [2.347, 7.077, 20.199], [2.085, 4.216, 19.667], [9.398, 1.48, 22.354], [8.972, 9.435, 16.142], [7.645, 8.139, 21.864], [6.212, 7.549, 15.331], [4.146, 4.148, 23.453], [4.137, 2.892, 21.87], [5.896, 8.105, 23.816], [2.395, 1.483, 22.354], [1.219, 1.277, 15.02], [5.898, 6.731, 22.348], [4.145, 9.397, 23.451], [2.398, 5.298, 23.883], [3.152, 9.283, 15.251], [9.41, 1.984, 20.157], [0.643, 8.138, 21.867], [5.872, 0.584, 18.5], [3.938, 3.495, 19.86], [9.565, 5.744, 18.471], [5.899, 5.296, 23.877], [0.644, 2.889, 21.872], [7.984, 4.672, 19.09], [4.96, 8.973, 16.125], [5.897, 1.481, 22.353], [9.397, 2.853, 23.825], [2.393, 8.105, 23.822], [5.896, 0.045, 23.88], [2.397, 0.047, 23.881], [4.145, 0.366, 22.061], [7.645, 2.889, 21.869], [6.589, 4.86, 14.111], [6.128, 5.577, 18.876], [7.606, 2.822, 19.765], [0.74, 2.781, 19.581], [3.992, 8.092, 19.612], [4.452, 0.27, 16.994], [2.302, 10.241, 12.854], [0.646, 9.394, 23.452], [7.647, 9.393, 23.45], [9.397, 0.044, 23.881], [9.679, 6.646, 20.196], [2.054, 9.344, 18.95], [5.712, 7.09, 20.111], [2.11, 3.048, 14.373], [4.458, 10.025, 19.527], [7.647, 0.364, 22.063], [0.577, 8.151, 19.639], [7.13, 5.932, 15.686], [9.395, 8.102, 23.819], [2.859, 0.592, 18.503], [7.392, 1.832, 17.95], [7.648, 4.147, 23.449], [0.532, 7.008, 17.965], [9.395, 5.296, 23.879], [10.415, 3.99, 18.13], [0.647, 4.145, 23.456], [2.48, 1.666, 20.216], [5.895, 2.856, 23.821], [4.245, 7.769, 17.609], [0.647, 0.362, 22.062], [0.648, 5.611, 22.063], [2.395, 2.856, 23.826], [9.398, 6.73, 22.35], [4.138, 8.141, 21.867], [6.279, 4.793, 16.966], [4.145, 5.615, 22.062], [5.903, 4.062, 20.162], [9.42, 9.192, 18.884], [2.418, 5.608, 17.367], [0.666, 4.478, 14.391], [8.257, 8.648, 14.054], [10.16, 10.258, 12.47], [9.04, 6.245, 15.079], [4.347, 2.188, 18.405], [10.013, 5.576, 13.822], [8.338, 8.734, 17.601], [3.659, 1.645, 14.338], [6.15, 1.46, 20.272], [2.627, 0.242, 14.498], [4.236, 5.12, 18.674], [6.235, 4.834, 12.451], [7.694, 0.056, 12.522], [3.121, 4.011, 15.63], [9.655, 1.229, 16.729], [1.147, 1.504, 18.023], [6.097, 9.95, 14.547], [4.641, 4.073, 12.398], [5.25, 2.79, 15.903]]}, "structure_after_r2SCAN": {"cell_angstrom": [10.5, 10.5, 29.0], "elements": "O O O O Si O O Si Si Si O O Si O O O O Si Si O O O O O Si Si O Si O O O O O Si Si Si O Si Si Si Si O O O O O O Si O O O O O O O O O O Si Si Si O O Si O O Si O O O Si O O O Hf O O Hf O O O Hf O O Hf O Hf Hf O O O O Hf Hf Hf O O O Hf Hf O O O O O O O Hf Hf Hf Hf O O Hf Hf O O O O Hf O O Hf Hf O Hf O Hf O O O Hf O O O O O O Hf O O O O O Sr O Sr O O O Ge Ge O O Ge O Ge O O Sr O O O Sr", "tags": "01001011111001110110111010011010100000000111001001101010000100000110111021211212122221222112111221122222221111111222111112112112121212122222121111111111111111111111", "positions_angstrom": [[6.782, 2.084, 7.357], [7.411, 3.928, 11.357], [2.41, 1.189, 8.154], [6.141, 0.869, 5.117], [9.002, 3.713, 11.699], [6.708, 7.78, 6.385], [6.852, 7.852, 9.955], [9.162, 0.813, 11.776], [10.077, 5.231, 9.626], [5.108, 10.376, 10.84], [5.988, 6.431, 11.957], [4.824, 8.987, 5.238], [7.979, 6.825, 6.803], [2.319, 3.178, 12.294], [4.74, 6.191, 9.677], [9.268, 4.852, 12.79], [10.348, 5.186, 8.039], [2.469, 0.34, 9.519], [8.345, 7.418, 9.693], [9.706, 1.882, 7.759], [1.31, 0.617, 10.606], [5.358, 0.362, 12.328], [8.611, 5.854, 9.958], [5.014, 4.557, 7.554], [6.524, 0.912, 13.334], [10.426, 5.354, 6.423], [1.465, 5.712, 5.971], [1.287, 10.133, 11.912], [2.318, 9.309, 9.03], [2.702, 5.34, 8.249], [9.956, 3.806, 10.361], [10.083, 3.88, 5.867], [9.409, 2.294, 12.325], [9.359, 0.531, 8.594], [7.016, 2.098, 5.744], [4.957, 0.007, 5.845], [5.346, 5.989, 5.295], [6.513, 0.741, 8.214], [1.21, 9.049, 7.877], [5.143, 7.518, 5.905], [9.977, 2.309, 6.213], [9.424, 8.207, 10.62], [1.421, 8.593, 11.39], [10.416, 7.219, 12.909], [9.336, 6.486, 5.928], [7.905, 10.429, 8.232], [3.772, 0.647, 10.36], [2.366, 6.455, 7.122], [0.948, 1.643, 5.878], [4.802, 8.744, 10.837], [6.14, 0.633, 9.796], [7.331, 5.355, 6.993], [0.633, 6.201, 10.446], [8.602, 1.874, 5.404], [3.823, 3.693, 9.936], [1.222, 7.476, 7.667], [6.362, 3.542, 5.344], [3.753, 7.246, 6.768], [2.174, 0.802, 6.558], [5.519, 7.272, 10.656], [5.979, 4.816, 6.274], [10.334, 9.829, 8.152], [5.356, 10.391, 7.443], [4.13, 4.898, 8.87], [1.809, 9.721, 6.53], [8.436, 7.218, 17.647], [3.604, 3.526, 11.519], [3.577, 0.885, 5.737], [9.236, 0.828, 10.171], [6.667, 2.448, 13.559], [0.242, 7.513, 11.337], [8.545, 7.534, 8.123], [8.438, 6.001, 22.1], [7.089, 9.7, 17.716], [3.187, 7.12, 22.397], [3.084, 7.693, 20.147], [2.958, 4.712, 19.968], [10.189, 1.868, 22.398], [9.472, 9.627, 16.27], [8.436, 8.527, 21.908], [6.704, 7.95, 15.325], [4.937, 4.536, 23.497], [4.928, 3.28, 21.914], [6.687, 8.493, 23.86], [3.186, 1.871, 22.398], [1.617, 1.444, 15.236], [6.689, 7.119, 22.392], [4.936, 9.786, 23.495], [3.19, 5.686, 23.927], [3.668, 9.561, 15.234], [10.234, 2.373, 20.119], [1.434, 8.526, 21.911], [6.455, 1.006, 18.549], [4.767, 3.925, 19.959], [10.23, 6.204, 18.469], [6.69, 5.685, 23.92], [1.435, 3.277, 21.916], [8.762, 4.822, 18.803], [5.445, 9.367, 16.178], [6.688, 1.869, 22.397], [10.188, 3.241, 23.868], [3.184, 8.493, 23.866], [6.687, 0.433, 23.923], [3.188, 0.435, 23.924], [4.936, 0.754, 22.105], [8.436, 3.277, 21.913], [6.73, 5.078, 14.172], [6.953, 5.904, 18.888], [8.379, 3.113, 19.786], [1.564, 3.364, 19.703], [4.9, 8.362, 19.67], [4.973, 0.699, 17.01], [2.413, 10.403, 12.97], [1.437, 9.782, 23.495], [8.438, 9.781, 23.494], [10.188, 0.432, 23.925], [10.358, 7.001, 20.227], [2.081, 10.155, 18.747], [6.631, 7.47, 20.133], [2.422, 3.26, 14.576], [4.957, 10.348, 19.506], [8.438, 0.752, 22.106], [1.234, 8.589, 19.67], [7.447, 6.204, 15.626], [10.186, 8.49, 23.863], [3.456, 1.076, 18.515], [8.142, 1.995, 18.047], [8.439, 4.535, 23.493], [1.171, 7.5, 17.977], [10.186, 5.684, 23.922], [11.4, 4.69, 18.312], [1.438, 4.534, 23.5], [3.236, 2.113, 20.264], [6.686, 3.244, 23.865], [4.746, 8.171, 17.641], [1.438, 0.75, 22.105], [1.439, 5.999, 22.106], [3.186, 3.244, 23.87], [10.189, 7.118, 22.393], [4.929, 8.529, 21.911], [6.672, 5.12, 16.975], [4.936, 6.003, 22.106], [6.764, 4.424, 20.199], [9.808, 9.489, 18.99], [3.086, 5.991, 17.57], [1.193, 4.856, 14.3], [8.645, 9.102, 14.208], [10.27, 10.33, 12.479], [9.412, 6.284, 15.215], [5.116, 2.654, 18.43], [10.318, 5.726, 13.866], [8.73, 9.008, 17.71], [3.954, 1.881, 14.266], [6.847, 1.804, 20.315], [2.96, 0.46, 14.54], [4.989, 5.701, 18.928], [6.385, 4.754, 12.528], [7.819, 0.241, 12.439], [3.533, 4.203, 15.748], [10.547, 1.03, 17.492], [2.001, 2.325, 18.006], [6.54, 10.539, 14.68], [4.759, 4.096, 12.402], [5.667, 3.034, 15.79]]}, "run_times": ["melt and quench of 2 cells with the learned potential PET-MAD, 64 runs (164 atoms): 3,518 to 6,139 s each on 4 vCPUs (AMD EPYC).", "r²SCAN relaxation, 128 runs (164 atoms): 112 to 991 s each on 16 vCPUs (AMD EPYC, Intel Xeon).", "HSE06 single point, 4 runs (164 atoms): 433 to 729 s each on 16 vCPUs (AMD EPYC, Intel Xeon)."]}